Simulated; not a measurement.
{"formula": "RbAc2AlS5", "space_group": "I4/mcm", "property": "electric field gradients and quadrupole couplings", "method": {"name": "r²SCAN+rVV10", "program": "dft", "known_error": "In our tests on 74 crystals, 83 quadrupole couplings of various elements lay typically 10% from the measured ones, and within 25% four times in five, though small ones can be far off."}, "notes": ["The gradients are for atoms at rest. Vzz is the tensor's principal value of largest size. A coupling is the size of eQVzz/h, for the isotope's tabulated quadrupole moment Q (Stone, IAEA, INDC(NDS)-0833, 2021). A site's number counts its element's sites in the structure's order.", "We haven't compared a gradient at Ac with measurement, so the known error doesn't cover it.", "The values leave out spin–orbit coupling.", "The remaining notes are on the crystal's structure and ground state.", "The gap in r²SCAN+rVV10 is typically 20 to 30% too narrow, by our tests."], "structure": {"cell": {"a": 8.316, "c": 13.592}, "sites": [["Rb", "4a", 0, 0, 0.25], ["Al", "4b", 0, 0.5, 0.25], ["Ac", "8h", 0.1677, 0.6677, 0], ["S", "4c", 0, 0, 0], ["S", "16l", 0.1404, 0.6404, 0.3603]], "relaxed_in": "r²SCAN+rVV10", "starting_structure": "a calculated one from the Alexandria database"}, "values": {"sites": {"Rb": {"Vzz_1e21_V_per_m2": -3.57, "asymmetry": 0.0, "isotope": "87Rb", "quadrupole_coupling_size_MHz": 11.5, "highest_NQR_line_MHz": 5.77}, "Al": {"Vzz_1e21_V_per_m2": -1.35, "asymmetry": 0.0, "Vzz_axis": "along c", "isotope": "27Al", "quadrupole_coupling_size_MHz": 4.78, "highest_NQR_line_MHz": 1.43}, "Ac": {"Vzz_1e21_V_per_m2": -13.5, "asymmetry": 0.56}, "S1": {"Vzz_1e21_V_per_m2": -3.67, "asymmetry": 0.0, "isotope": "33S", "quadrupole_coupling_size_MHz": 6.16, "highest_NQR_line_MHz": 3.08}, "S2": {"Vzz_1e21_V_per_m2": 4.31, "asymmetry": 0.06, "isotope": "33S", "quadrupole_coupling_size_MHz": 7.24, "highest_NQR_line_MHz": 3.62}}}, "ground_state": {"method": "r²SCAN+rVV10", "program": "dft", "energy_above_hull_meV_per_atom": 11, "magnetic_order": "none"}, "notes_on_the_results": {"notes": ["By Löwdin's projections, Al's p orbital along the axis of Vzz holds 0.58 electrons, and the two across it 0.56 each on average. These counts move charge from anions to cations, so they compare only between sites with like neighbours, and to about 0.03 electron. In our tests an imbalance of under 0.2 electron followed the gradient poorly."]}, "run_times": {"this_property": ["r²SCAN+rVV10 single point with electric field gradients (18 atoms, 5×5×5 k-mesh): 17 s on 16 vCPUs (Intel Xeon).", "r²SCAN+rVV10 single point (18 atoms, 5×5×5 k-mesh): 21 s on 16 vCPUs (Intel Xeon).", "Together these used 10 vCPU-minutes."]}}